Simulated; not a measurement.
{"material": "amorphous Hf₆₂La₃₈ oxide", "family": "amorphous high-κ oxides", "design": {"base": "Hf", "second": "La", "second_percent": 38, "third": null, "third_percent": 0, "fourth": null, "fourth_percent": 0, "nitrogen": 0}, "nominal_atomic_percent": {"Hf": 22.06, "La": 13.52, "O": 64.41}, "method": "One cell of this glass, which learned potentials quenched from the melt and DFT then relaxed. One cell's values scatter about the glass's. Springs kept the hot anions from pairing. So fast a quench leaves more disorder than a real glass has, and the composition may really crystallise or unmix. VASP then calculated the cells in r²SCAN+rVV10 at one k-point, without spin. A cell counts as relaxed if no force is over 0.15 eV/Å. A learned potential proposes how the ions follow a strain or a field, and directions in which it slides are pinned. That can leave one cell's modulus a fifth too high. The moduli are Voigt's averages, an upper bound. Neighbours are counted within 1.32 times the cation's usual distance to its three nearest anions, and their means are over the cations. The mean bond length averages each kind of bond's median. The formation energy is from the elements' crystals and molecules, whose runs had their own cutoff and k-meshes, with no correction. The electrons' responses are plain r²SCAN's. The spectrum is of independent electrons on a finer mesh, with the empty bands raised by HSE06's shift. Tauc's line is fitted where α is 30,000 to 200,000 per cm, and no gap is given where it ends well below the cells' lowest transitions. The index is at 633 nm, from ε∞ in a finite field, with that spectrum's dispersion.", "check_against_measurements": {"summary": "Against measurements on dense films and bulk glasses of oxides and oxynitrides, this method's mean error, and its root-mean-square error in a change, were: density 1% low and 5% (45 cases); Young's modulus 18% low and 21% (29 cases); index 1% high and 3% (34 cases); dielectric constant κ 3% low and 37% (76 cases); Tauc gap 13% low and 23% (31 cases, and 1 with no value). Over amorphous materials of all sorts, they were 1% high and 2% for 50 bond lengths, and 1% high and 13% for 53 coordination numbers. No formation energy or thermal conductivity was compared.", "properties": {"density": {"bar": "met", "least_change_taken_as_resolved": "12%"}, "Young's modulus": {"bar": "missed, with an error in a change of 21% (23% among films), against a bar of 11% and 64% for predicting no change", "least_change_taken_as_resolved": "26%"}, "refractive index": {"bar": "missed, with an error in a change of 4.1% among films, against a bar of 3.5% and 19% for predicting no change", "least_change_taken_as_resolved": "7%"}, "dielectric constant κ": {"bar": "missed, with an error in a change of 37% (45% among films), against a bar of 15% and 90% for predicting no change", "least_change_taken_as_resolved": "57%"}, "Tauc gap": {"bar": "missed, with an error in a change of 23%, against a bar of 9% and 39% for predicting no change", "least_change_taken_as_resolved": "26%"}, "mean bond length": {"bar": "missed, with an error in a change of 2.7% among films, against a bar of 2% and 22% for predicting no change", "least_change_taken_as_resolved": "4%"}, "mean coordination number": {"bar": "missed, with an error in a change of 13% (15% among films), against a bar of 10% and 69% for predicting no change", "least_change_taken_as_resolved": "17%"}}}, "known_limit": "In the comparison with measurements, five of nine films with much La or Zr had a calculated κ of 1.6 to 1.8 times the measured one, though two of LaLuO₃ had a third too little. So a rise in κ that comes from adding either may not be real.", "atoms_in_the_cell": {"Hf": 23, "La": 14, "O": 67}, "density_g_per_cm3": 7.917, "youngs_modulus_gpa": 116.211, "mean_coordination": 6.486, "mean_bond_length_angstrom": 2.26, "formation_energy_ev_per_atom": -3.751, "static_dielectric_constant": 18.114, "refractive_index": 2.046, "tauc_gap_ev": 5.441, "bulk_modulus_gpa": 116.116, "shear_modulus_gpa": 43.584, "electronic_dielectric_constant": 4.069, "hse06_gap_between_levels_at_gamma_ev": 5.217, "failures": [], "structure_from_the_learned_potential": {"cubic_cell_side_angstrom": 11.491, "positions_angstrom": {"Hf": [[5.222, 10.834, 10.972], [3.868, 6.432, 5.64], [2.348, 3.63, 6.439], [9.527, 1.513, 1.281], [11.005, 9.955, 1.466], [3.222, 4.565, 10.398], [7.295, 8.522, 10.18], [3.239, 8.234, 2.494], [3.326, 3.465, 2.675], [0.681, 6.514, 0.172], [3.678, 7.767, 10.727], [0.444, 1.693, 3.762], [8.815, 5.493, 7.629], [0.857, 5.649, 4.124], [6.312, 1.755, 2.498], [0.468, 3.609, 1.099], [6.944, 7.82, 5.473], [5.854, 5.479, 3.092], [9.295, 6.113, 10.671], [5.819, 3.625, 6.165], [1.515, 10.694, 9.768], [9.877, 11.401, 9.638], [0.905, 9.074, 4.614]], "La": [[6.951, 2.854, 10.184], [8.913, 3.494, 4.351], [0.37, 0.23, 6.773], [9.654, 8.943, 7.366], [8.986, 11.075, 4.278], [3.985, 1.566, 8.541], [6.283, 9.521, 2.308], [9.445, 6.94, 2.689], [7.265, 0.27, 7.632], [3.836, 9.36, 7.525], [4.248, 0.244, 4.874], [11.342, 3.237, 9.073], [1.181, 6.969, 8.044], [2.766, 11.486, 1.581]], "O": [[2.505, 8.937, 9.5], [1.607, 2.108, 1.995], [4.12, 1.666, 3.029], [4.183, 9.275, 0.652], [3.316, 0.071, 10.606], [4.611, 6.034, 10.655], [2.374, 3.806, 8.576], [8.032, 7.303, 0.149], [0.912, 4.464, 10.798], [5.337, 8.864, 9.696], [2.493, 7.422, 4.189], [4.631, 3.177, 10.112], [6.392, 11.461, 3.676], [0.176, 0.866, 9.325], [8.325, 7.121, 8.945], [10.987, 6.89, 10.011], [0.784, 2.519, 6.942], [10.505, 5.101, 4.245], [1.645, 3.453, 4.279], [8.585, 6.98, 6.285], [4.217, 4.718, 6.687], [10.343, 5.375, 0.712], [7.808, 5.167, 2.954], [4.973, 8.223, 5.676], [10.665, 2.517, 11.444], [7.706, 9.593, 6.123], [8.355, 1.529, 3.034], [6.164, 2.443, 7.709], [5.387, 3.738, 2.115], [7.821, 4.179, 6.53], [2.388, 7.461, 0.848], [9.351, 9.509, 2.605], [10.602, 2.912, 2.516], [2.85, 3.962, 0.81], [5.965, 5.847, 5.143], [10.886, 0.29, 2.557], [1.607, 8.998, 6.468], [9.769, 11.214, 0.204], [10.759, 9.933, 5.355], [3.838, 2.293, 6.131], [0.994, 10.667, 0.216], [2.16, 6.448, 10.083], [11.278, 9.826, 8.988], [1.623, 0.247, 4.561], [8.346, 9.908, 9.222], [3.384, 7.093, 7.476], [3.849, 5.021, 3.865], [11.361, 7.462, 4.206], [8.705, 4.546, 9.545], [7.389, 7.895, 3.621], [6.933, 9.859, 0.124], [1.01, 5.387, 2.113], [9.616, 11.317, 7.449], [5.967, 0.547, 9.618], [3.978, 9.962, 3.202], [10.404, 1.509, 5.023], [11.046, 7.984, 1.041], [4.996, 7.215, 2.452], [1.792, 5.577, 5.973], [7.596, 2.083, 0.782], [1.342, 9.542, 2.648], [2.4, 11.317, 8.007], [5.097, 11.273, 6.963], [5.363, 0.37, 1.158], [6.384, 2.776, 4.464], [8.681, 1.452, 9.357], [10.724, 5.246, 7.653]]}}, "structure_relaxed_by_dft": {"cubic_cell_side_angstrom": 11.431, "positions_angstrom": {"Hf": [[5.21, 10.774, 10.919], [3.839, 6.42, 5.631], [2.326, 3.623, 6.402], [9.467, 1.493, 1.279], [10.928, 9.905, 1.451], [3.203, 4.517, 10.328], [7.257, 8.456, 10.143], [3.229, 8.185, 2.461], [3.288, 3.447, 2.666], [0.688, 6.476, 0.166], [3.671, 7.71, 10.657], [0.427, 1.684, 3.746], [8.774, 5.453, 7.576], [0.858, 5.657, 4.1], [6.261, 1.757, 2.482], [0.454, 3.593, 1.08], [6.898, 7.779, 5.455], [5.814, 5.427, 3.083], [9.254, 6.07, 10.617], [5.773, 3.629, 6.122], [1.513, 10.639, 9.72], [9.826, 11.331, 9.589], [0.939, 9.082, 4.571]], "La": [[6.921, 2.858, 10.125], [8.869, 3.482, 4.322], [0.373, 0.221, 6.748], [9.598, 8.877, 7.328], [8.927, 11.007, 4.286], [3.974, 1.559, 8.487], [6.256, 9.491, 2.317], [9.395, 6.909, 2.677], [7.245, 0.289, 7.584], [3.845, 9.316, 7.513], [4.214, 0.224, 4.86], [11.222, 3.205, 9.022], [1.17, 6.975, 8.014], [2.749, 11.424, 1.574]], "O": [[2.474, 8.874, 9.459], [1.596, 2.093, 1.997], [4.08, 1.651, 3.026], [4.16, 9.217, 0.657], [3.309, 0.056, 10.539], [4.616, 5.981, 10.574], [2.377, 3.735, 8.531], [7.999, 7.248, 0.174], [0.902, 4.433, 10.714], [5.304, 8.827, 9.637], [2.483, 7.383, 4.163], [4.608, 3.126, 10.099], [6.349, 11.41, 3.705], [0.189, 0.85, 9.273], [8.249, 7.064, 8.895], [10.926, 6.859, 9.941], [0.763, 2.505, 6.893], [10.443, 5.102, 4.212], [1.627, 3.436, 4.264], [8.54, 6.947, 6.243], [4.184, 4.705, 6.684], [10.296, 5.315, 0.703], [7.763, 5.129, 2.918], [4.927, 8.209, 5.642], [10.614, 2.475, 11.378], [7.655, 9.558, 6.097], [8.292, 1.509, 3.019], [6.145, 2.46, 7.678], [5.326, 3.713, 2.076], [7.789, 4.148, 6.474], [2.38, 7.409, 0.83], [9.267, 9.475, 2.579], [10.541, 2.889, 2.511], [2.81, 3.941, 0.798], [5.929, 5.818, 5.147], [10.825, 0.284, 2.548], [1.642, 8.958, 6.421], [9.691, 11.143, 0.204], [10.703, 9.857, 5.338], [3.831, 2.3, 6.072], [0.957, 10.658, 0.206], [2.157, 6.398, 10.026], [11.229, 9.751, 8.922], [1.583, 0.173, 4.515], [8.315, 9.845, 9.193], [3.395, 7.049, 7.49], [3.826, 4.988, 3.878], [11.317, 7.464, 4.143], [8.7, 4.497, 9.478], [7.346, 7.855, 3.611], [6.907, 9.797, 0.133], [1.008, 5.368, 2.096], [9.566, 11.262, 7.409], [5.978, 0.55, 9.585], [3.949, 9.908, 3.199], [10.327, 1.505, 5.004], [10.977, 7.941, 1.007], [4.971, 7.155, 2.433], [1.778, 5.572, 5.956], [7.55, 2.083, 0.775], [1.341, 9.488, 2.58], [2.401, 11.257, 7.954], [5.088, 11.23, 6.948], [5.338, 0.358, 1.174], [6.336, 2.819, 4.402], [8.696, 1.484, 9.298], [10.684, 5.236, 7.583]]}}, "run_times": ["melt and quench on the learned potential PET-MAD-S 1.6 (with VASP's single points, to correct its pressure), 4 runs (101 to 104 atoms): 6,205 to 7,041 s each on 4 vCPUs (AMD EPYC).", "r²SCAN+rVV10 relaxation in VASP, 6 runs (101 to 104 atoms): 483 to 1,782 s each on 16 vCPUs (AMD EPYC, Intel Xeon).", "r²SCAN response to a field in VASP, 4 runs (101 to 104 atoms): 1,799 to 3,819 s each on 16 vCPUs (AMD EPYC, Intel Xeon).", "r²SCAN+rVV10 force constants in VASP, 4 runs (101 to 104 atoms): 1,276 to 2,203 s each on 16 vCPUs (AMD EPYC, Intel Xeon).", "r²SCAN+rVV10 elastic constants in VASP, 6 runs (101 to 104 atoms): 1,831 to 4,080 s each on 16 vCPUs (AMD EPYC, Intel Xeon).", "HSE06 levels in VASP, 4 runs (101 to 104 atoms): 395 to 624 s each on 16 vCPUs (AMD EPYC, Intel Xeon).", "r²SCAN optical spectrum in VASP, 4 runs (101 to 104 atoms): 821 to 1,471 s each on 16 vCPUs (AMD EPYC, Intel Xeon).", "melt and quench on the learned potential PET-MAD-S 1.6, 2 runs (104 atoms): 5,482 to 7,684 s each on 4 vCPUs (AMD EPYC, Intel Xeon)."]}